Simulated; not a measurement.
{"formula": "Mg2MnO3", "space_group": "Immm", "property": "band gap", "method": {"name": "HSE06, without phonons or spin–orbit coupling", "program": "dft", "known_error": "In our tests on eight chalcogenides of divalent manganese, HSE06 missed the measured gap by 0.3 eV on average, and was about 1 eV too narrow in the one oxide."}, "notes": ["Whether the gap is direct is judged in the zone of the magnetic cell, which is twice as large as the crystal's primitive cell and folds its bands.", "Excitations within a partly filled d shell can absorb light far below this gap.", "The remaining notes are on the crystal's structure and ground state.", "r²SCAN+U can choose the wrong magnetic order, or give one to a crystal that really has none."], "caution": "The crystal's structure or ground state is in some doubt; see the notes after the results.", "values": {"band_gap_eV": 3.8, "gap_type": "indirect", "least_direct_gap_eV": 4.1, "sizes_of_the_largest_moments_within_atomic_spheres_μB": {"Mn": 4.19}}, "structure": {"cell": {"a": 3.022, "b": 4.298, "c": 9.141}, "sites": [["Mg", "4i", 0, 0, 0.3328], ["Mn", "2a", 0, 0, 0], ["O", "2d", 0.5, 0, 0.5], ["O", "4j", 0.5, 0, 0.1759]], "relaxed_in": "r²SCAN+U (U = 1.7 eV on Mn)", "starting_structure": "a calculated one from the Open Quantum Materials Database"}, "ground_state": {"method": "r²SCAN+U", "program": "dft", "energy_above_hull_meV_per_atom": 22, "band_gap_eV": 2.98, "magnetic_order": "antiferromagnetic"}, "notes_on_the_results": {"notes": ["The remaining notes are on the crystal's structure and ground state.", "Another structure of this formula, one from OQMD in space group P-3m1, lies 6 meV per atom below the crystal."]}, "run_times": {"this_property": ["HSE06 single point with band energies (12 atoms, 4×4×4 k-mesh, bands at 1 k-point, spin-polarised): 17 s on 16 vCPUs (AMD EPYC)."]}}